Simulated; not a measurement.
{"formula": "HgIr2O6", "space_group": "C2/m", "property": "magnetocrystalline anisotropy and orbital moments", "method": {"name": "r²SCAN with spin–orbit coupling, in the projected form, by second variation, without the spins' canting", "program": "dft", "known_error": "Our tests hardly cover such a crystal, and so don't give its error. r²SCAN has no unique form for spins that can tilt. On 60 random magnets with small cells, in the DFT code but with older PAW data and coarser k-meshes, the spin–orbit part in its multicollinear form, which we trust less, differed from the projected form's by a median of 21%, and had the other sign for 6."}, "notes": ["With so heavy an element, second variation can be a third off a self-consistent result.", "With 4d and 5d ions we have set three insulators against measurements, whose sizes are uncertain by a factor of two or three. For SrRu₂O₆ and NaOsO₃ r²SCAN gave the measured easy axis, but a smaller size, by up to about five times, or fifteen with canting left out. For (NH₄)₂ReF₆, with rubidium standing in for its ammonium, it gave about twice the size that a powder's susceptibility suggests, and the other sign.", "An element's sites are numbered as they come in the structure.", "The remaining notes are on the crystal's structure and ground state.", "With spin–orbit coupling a gap in r²SCAN is usually too narrow, so it needn't be nearer the real one than the gap without.", "The magnetic orders were compared without spin–orbit coupling, which is strong on Ir, and can change which is lowest.", "r²SCAN can choose the wrong magnetic order, or give one to a crystal that really has none."], "caution": "The crystal's structure or ground state is in some doubt; see the notes after the results.", "values": {"anisotropy_constant_MJ_per_m3": 5.72, "anisotropy_energy_meV_per_magnetic_atom": 2.0, "easy_axis": "b", "hard_axis": "[1 0 −0.69]", "direction_is_clear_of_the_known_error": null, "orbital_moments_μB": {"spins along b": {"Ir": 0.118, "O2": 0.02}, "spins along [0.63 0 1]": {"Ir": 0.053, "O2": 0.022}}}, "structure": {"cell": {"a": 5.178, "b": 9.221, "c": 4.807, "beta": 93.58}, "sites": [["Hg", "2a", 0, 0, 0], ["Ir", "4h", 0, 0.3346, 0.5], ["O", "4i", 0.3631, 0, 0.276], ["O", "8j", 0.1985, 0.1851, 0.7137]], "relaxed_in": "r²SCAN", "starting_structure": "a calculated one, made by putting other elements into a structure from the Materials Project or the Crystallography Open Database and relaxing it with the learned potential PET-OMat"}, "ground_state": {"method": "r²SCAN", "program": "dft", "energy_above_hull_meV_per_atom": 92, "magnetic_order": "antiferromagnetic"}, "notes_on_the_results": {"notes": ["In the calculated order, spins are parallel out to 3.02 Å, and opposed in all of the Ir–Ir pairs at 3.05 Å. The real crystal's pattern can be another.", "These values may be far off, even in sign, since it is an insulator whose Ir has a d orbital of the minority spin that is 77% full.", "Spin–orbit coupling is added to the collinear state by second variation. In r²SCAN the spin moments within atomic spheres are Ir ±0.65, O2 ±0.24 μB. Without spin–orbit coupling, and on a rough k-mesh, the gap is about 0.2 eV.", "The easiest direction comes out as b. Spins along [0.63 0 1] cost 2.05 meV per magnetic atom more, and along [1 0 −0.69], the hardest, 28.97. The barrier between the first two is K = 5.72 MJ/m³, to within about 0.11 from the k-points and their smearing.", "In meV per magnetic atom, the energy along [0.63 0 1] less that along b is made of +2.05 from spin–orbit coupling in second variation and +0.00 from the dipolar fields between the atoms (without a sample's shape). Half the change in each element's spin–orbit energy is Hg +0.13, Ir +2.73, O −0.04. That splits what two elements cause together equally between them, and would add up to the first part if second order were exact. Here the shares add up to +2.83, which is far from it, so they are at best a rough guide to which element causes the anisotropy.", "Orbital moments are means over a site's atoms, projected on orthogonalised (Löwdin) atomic orbitals, in second variation, and positive where parallel to the atom's spin.", "The dipolar part is summed over the spin density of the run without spin–orbit coupling. It leaves out each atom's field on itself, taking an atom to be all the points that lie nearest to it.", "In its projected form, r²SCAN sees the spin density only along the direction that is being tested, so a tilt of the spins away from that direction has no exchange field. Symmetry lets the spins cant when they lie along some of these directions. The projected form leaves out the energy of that canting, which can exceed the whole anisotropy, and reverse its sign. Second variation in the multicollinear form, which includes canting but can also give an ion a false anisotropy, above all one of spin ½, would make the whole energy along [0.63 0 1] less that along b +0.09 meV per magnetic atom, in place of +2.05.", "The finest k-mesh has 2,025 points, with a smearing of 0.05 eV. The directions are compared by their free energies at that smearing. The PAW data and the cutoff, of 627 eV, are the defaults of the DFT code.", "The anisotropy is for 0 K, and includes the dipolar energy. We haven't tested the orbital moments against measurements. The anisotropy belongs to the distorted crystal, and can be quite different in space group P-31m, with which the relaxation began.", "The remaining notes are on the crystal's structure and ground state.", "The crystal's relaxation began in space group P-31m with 9 atoms in the primitive cell, and didn't keep that symmetry.", "Without a U, the gap in r²SCAN of a compound with moments on an open d shell can be several times too narrow.", "By the formula's charges, its Ir has four 5d electrons, and in an octahedron spin–orbit coupling usually leaves such an ion with no moment (J = 0). So the real crystal may well have no moments on Ir, and no order of them. In our tests K₂OsBr₆ and Ba₂YIrO₆ kept their moments even with the coupling, though both are really non-magnetic (Warzanowski et al., doi:10.1103/PhysRevB.108.125120, 2023; and Hammerath et al., arXiv:1707.06027, 2017)."]}, "run_times": {"this_property": ["r²SCAN single point (18 atoms, 75 k-points, spin-polarised): 20 s on 4 vCPUs (Intel Xeon).", "NumPy and SciPy, dipolar sum over the spin density: 9 s on 4 vCPUs (Intel Xeon).", "r²SCAN single point with force-theorem magnetic anisotropy, continued from the converged state, 3 runs (18 atoms, 75 k-points, spin-polarised): from 5.1 min (600-point k-mesh for the non-self-consistent bands) to 12 min (2,025-point k-mesh for the non-self-consistent bands) on 4 vCPUs (Intel Xeon), summing to 24 min.", "Together these used 98 vCPU-minutes."]}}